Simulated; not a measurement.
{"formula": "Ti2AlGe3", "space_group": "Amm2", "property": "Bader charges", "method": {"name": "r²SCAN, with Bader's analysis of the density", "program": "our DFT code", "known_error": "In our tests on over 100 crystals, our DFT code's and VASP's mean charges of an element differed by 0.01 e in the median, and by about 0.3 e at most, in perchlorates, where our DFT code's match a calculation with all the electrons."}, "notes": ["Sites are numbered by element in the order of the structure's list, and are given only where an element's atoms differ by 0.05 e or more.", "A Bader charge is not an oxidation state: in a salt it's usually smaller, and in an alloy it also counts how the atoms share the space.", "Our own script averages the atoms' charges, and gives any maximum of the density on a bond between two like atoms of a non-metal or metalloid to those atoms.", "Electrons between the atoms, as in an electride, count as an atom's unless the density has a maximum there."], "values": {"mean_charges_e": {"Ti": 1.22, "Al": 1.01, "Ge": -1.15}, "charges_of_unlike_sites_e": {"Ge1": -0.91, "Ge2": -0.89, "Ge3": -1.65}, "mean_basin_volumes_Å3": {"Ti": 10.9, "Al": 10.8, "Ge": 20.8}}, "structure": {"cell": {"a": 3.672, "b": 3.675, "c": 14.073}, "sites": [["Ti", "2a", 0, 0, 0], ["Ti", "2b", 0.5, 0, 0.1983], ["Al", "2a", 0, 0, 0.3483], ["Ge", "2a", 0, 0, 0.6657], ["Ge", "2b", 0.5, 0, 0.5331], ["Ge", "2b", 0.5, 0, 0.8505]], "relaxed_in": "r²SCAN", "starting_structure": "a calculated one from the Materials Project"}, "ground_state": {"method": "r²SCAN", "program": "our DFT code", "energy_above_hull_meV_per_atom": 0, "magnetic_order": "none"}, "run_times": {"this_property": ["Our DFT code, r²SCAN single point with Bader charges (6 atoms, 896 k-points): 39 s on 4 vCPUs (AMD EPYC)."]}}